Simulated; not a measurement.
{"formula": "KHg2RhF8", "space_group": "P2/m", "property": "spin–orbit splittings at the band edges", "method": {"name": "r²SCAN with spin–orbit coupling", "program": "dft", "known_error": "In our tests on 11 semiconductors with no atom heavier than tellurium, r²SCAN's split-off energies were typically 5% under the measured ones (in Carrier and Wei, arXiv:cond-mat/0403409), while its gaps are usually too narrow, and its spin splittings have had only one test against measurement (Sakano et al., arXiv:1205.3005)."}, "notes": ["The bands, and so the gap, were made self-consistent with spin–orbit coupling, with no atom moved.", "The crystal has an inversion, which with time reversal keeps every level twofold, so no band's spins are split.", "Coordinates of k are in the reciprocal axes of the conventional cell."], "caution": "The crystal's structure or ground state is in some doubt; see the notes after the results.", "structure": {"cell": {"a": 4.339, "b": 7.461, "c": 5.439, "beta": 102.7}, "sites": [["K", "1a", 0, 0, 0], ["Hg", "2l", 0.5, 0.2504, 0.5], ["Rh", "1b", 0, 0.5, 0], ["F", "2m", 0.4321, 0, 0.7212], ["F", "2n", 0.4256, 0.5, 0.2242], ["F", "4o", 0.0483, 0.305, 0.7628]], "relaxed_in": "r²SCAN", "starting_structure": "a calculated one from the Alexandria database"}, "values": {"r²SCAN_gap_without_the_coupling_eV": 1.07, "r²SCAN_gap_with_the_coupling_eV": 1.03, "valence_top_at": "near k = (0.01, 0.47, 0.47)", "conduction_bottom_at": "Γ", "valence_spin_splitting_meV": 0, "valence_spin_splitting_coefficient_α_eV_Å": 0, "conduction_spin_splitting_meV": 0, "conduction_spin_splitting_coefficient_α_eV_Å": 0}, "ground_state": {"method": "r²SCAN", "program": "dft", "energy_above_hull_meV_per_atom": 42, "magnetic_order": "none"}, "notes_on_the_results": {"notes": ["Without the coupling, neither edge is a threefold level that lies clear of the other bands, so no split-off energy is given.", "The remaining notes are on the crystal's structure and ground state.", "In our tests on compounds of Rh, Ir, Pd, Pt or Au with oxygen or a halogen, so narrow a gap in r²SCAN was typically 45 to 65% narrower than HSE06's, which may itself be too wide."]}, "run_times": {"this_property": ["r²SCAN+SOC single point with band energies (12 atoms, 48 k-points, with a search for the band edges over many further k-points): 28 s on 16 vCPUs (Intel Xeon)."]}}